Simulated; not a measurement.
{"material": "amorphous Zr₀.₉Er₀.₁O₁.₆₇N₀.₁₉ on GaN", "family": "amorphous insulators on GaN and silicon carbide", "design": {"channel": "GaN", "host": "Zr", "guest": "Er", "share": 0.1, "nitrogen": 0.1}, "what": "one periodic stack of amorphous Zr₀.₉Er₀.₁O₁.₆₇N₀.₁₉ and GaN(0001), with two interfaces", "formula": "Er4Ga120Zr34H18N128O71", "method": "Quenched from the melt with the learned potential PET-MAD, and partly relaxed in r²SCAN (our DFT code) with the channel's inner planes held. The barriers use this stack's line-up, HSE06 edges for the channel, and dielectric-dependent PBE0 edges for the vibrating glass. The channel is two mirrored halves, whose backs are capped with hydrogen and face each other across a gap.", "check_against_measurements": {"summary": "Barriers for holes were compared with 18 photoemission values from three groups, mostly of simple oxides on GaN. A change of insulator within one group's values was 0.63 eV off, against 1.03 eV for predicting no change, but among the metal oxides alone it was hardly better than predicting no change. Barriers for electrons failed the same check (1.6 eV off, no better than no change), and oxynitrides, the interface's own dipole and the other properties are unchecked.", "properties": {"barrier for holes": {"bar": "missed, with an error in a change of 0.63 eV, where 0.5 was allowed and predicting no change gives 1.03", "least_change_taken_as_resolved": "0.65 eV"}}, "failed": {"barrier for electrons": "an error in a change of 1.63 eV, against a bar of 0.50 and 1.60 for predicting no change"}}, "known_limit": "Against 12 measured cases on GaN and SiC, ten of this method's conduction edges were within about 0.8 eV, as often high as low. MgO's was about 3 eV too low, and that of an oxide of Al and Ti 1.5 eV too high. So a change in the barrier for electrons between insulators was no better than predicting none. Where our DFT code holds a lanthanide's 4f shell in the core, it uses pslibrary's PAW files with an added f projector. That projector was set by agreement with VASP, so a repeat in VASP isn't wholly independent.", "caveats": ["The learned potential treated Er as Y. DFT has Er with its 4f shell in the core, so the edges leave out any 4f levels.", "By our own rule, a cell is partly crystallised if its cations' strongest Bragg peak is over half a perfect crystal's. Glassy ones have 0.15 to 0.4 of it, and some lie between.", "The hybrid's gaps of these glasses can miss those of real films by about 2 eV either way. Silica's is 9.9 eV against a measured 8.9 (Afanas'ev and Stesmans, 2000), and MgO's barriers on GaN are 2.3 eV for holes and 0.1 for electrons, against a measured 1.2 and 2.8 (Supardan and colleagues, 2019)."], "against_photoemission": "This very pair wasn't compared. In the check's ZrO₂ on GaN, the insulator's conduction edge over the channel's valence edge is 0.32 eV below one group's measured value, and the barrier for holes is 0.75 eV above one group's measured value. Nitrogen moves the valence edge, and this design may miss by another amount.", "quench_ps": 13.8, "partly_crystallised": false, "strongest_bragg_peak_of_the_cations": 0.303, "barriers_ev": {"electrons": 0.482, "holes": 0.962}, "r2scan_gap_at_one_k_point_ev": 2.428, "largest_force_left_ev_angstrom": 0.097, "structure_from_learned_potential": {"lattice_angstrom": [[9.567, 5.524, 0.0], [-9.567, 5.524, 0.0], [0.0, 0.0, 45.638]], "sites_fractional": [["Ga", 0.9984, 0.4967, 0.6126], ["Ga", 0.1686, 0.8293, 0.6138], ["Ga", 0.9965, 0.9978, 0.6143], ["Ga", 0.1637, 0.3309, 0.6129], ["Ga", 0.3343, 0.6648, 0.6142], ["Ga", 0.3275, 0.1605, 0.6132], ["Ga", 0.4975, 0.4994, 0.6157], ["Ga", 0.661, 0.8268, 0.6148], ["Ga", 0.4978, 0.0011, 0.618], ["Ga", 0.6671, 0.3306, 0.614], ["Ga", 0.8302, 0.6617, 0.6172], ["Ga", 0.833, 0.16, 0.6124], ["N", 0.1674, 0.6632, 0.6], ["N", 0.3329, 0.9963, 0.6004], ["N", 0.1618, 0.1624, 0.5996], ["N", 0.3333, 0.4985, 0.6004], ["N", 0.4985, 0.8353, 0.6017], ["N", 0.4976, 0.3312, 0.6018], ["N", 0.6653, 0.6633, 0.6011], ["N", 0.8284, 0.991, 0.5998], ["N", 0.6646, 0.1626, 0.6011], ["N", 0.8322, 0.4992, 0.6003], ["N", 0.9992, 0.8298, 0.6019], ["N", 0.9972, 0.3295, 0.5994], ["Ga", 0.1672, 0.6664, 0.5575], ["Ga", 0.3339, 0.9993, 0.5579], ["Ga", 0.1657, 0.1657, 0.5574], ["Ga", 0.334, 0.5002, 0.5578], ["Ga", 0.5001, 0.8346, 0.5585], ["Ga", 0.4998, 0.3336, 0.5583], ["Ga", 0.6669, 0.6663, 0.5584], ["Ga", 0.8327, 0.9983, 0.5575], ["Ga", 0.6656, 0.1656, 0.5582], ["Ga", 0.8331, 0.5005, 0.5578], ["Ga", 0.9995, 0.8325, 0.5586], ["Ga", 0.9998, 0.3329, 0.5571], ["N", 0.0, 0.5, 0.5439], ["N", 0.1667, 0.8333, 0.5439], ["N", 0.0, 0.0, 0.5439], ["N", 0.1667, 0.3333, 0.5439], ["N", 0.3333, 0.6667, 0.5439], ["N", 0.3333, 0.1667, 0.5439], ["N", 0.5, 0.5, 0.5439], ["N", 0.6667, 0.8333, 0.5439], ["N", 0.5, 0.0, 0.5439], ["N", 0.6667, 0.3333, 0.5439], ["N", 0.8333, 0.6667, 0.5439], ["N", 0.8333, 0.1667, 0.5439], ["Ga", 0.0, 0.5, 0.501], ["Ga", 0.1667, 0.8333, 0.501], ["Ga", 0.0, 0.0, 0.501], ["Ga", 0.1667, 0.3333, 0.501], ["Ga", 0.3333, 0.6667, 0.501], ["Ga", 0.3333, 0.1667, 0.501], ["Ga", 0.5, 0.5, 0.501], ["Ga", 0.6667, 0.8333, 0.501], ["Ga", 0.5, 0.0, 0.501], ["Ga", 0.6667, 0.3333, 0.501], ["Ga", 0.8333, 0.6667, 0.501], ["Ga", 0.8333, 0.1667, 0.501], ["N", 0.1667, 0.6667, 0.4869], ["N", 0.3333, 1.0, 0.4869], ["N", 0.1667, 0.1667, 0.4869], ["N", 0.3333, 0.5, 0.4869], ["N", 0.5, 0.8333, 0.4869], ["N", 0.5, 0.3333, 0.4869], ["N", 0.6667, 0.6667, 0.4869], ["N", 0.8333, 1.0, 0.4869], ["N", 0.6667, 0.1667, 0.4869], ["N", 0.8333, 0.5, 0.4869], ["N", 0.0, 0.8333, 0.4869], ["N", 1.0, 0.3333, 0.4869], ["Ga", 0.1667, 0.6667, 0.4441], ["Ga", 0.3333, 1.0, 0.4441], ["Ga", 0.1667, 0.1667, 0.4441], ["Ga", 0.3333, 0.5, 0.4441], ["Ga", 0.5, 0.8333, 0.4441], ["Ga", 0.5, 0.3333, 0.4441], ["Ga", 0.6667, 0.6667, 0.4441], ["Ga", 0.8333, 1.0, 0.4441], ["Ga", 0.6667, 0.1667, 0.4441], ["Ga", 0.8333, 0.5, 0.4441], ["Ga", 0.0, 0.8333, 0.4441], ["Ga", 1.0, 0.3333, 0.4441], ["N", 0.0, 0.5, 0.43], ["N", 0.1667, 0.8333, 0.43], ["N", 0.0, 0.0, 0.43], ["N", 0.1667, 0.3333, 0.43], ["N", 0.3333, 0.6667, 0.43], ["N", 0.3333, 0.1667, 0.43], ["N", 0.5, 0.5, 0.43], ["N", 0.6667, 0.8333, 0.43], ["N", 0.5, 0.0, 0.43], ["N", 0.6667, 0.3333, 0.43], ["N", 0.8333, 0.6667, 0.43], ["N", 0.8333, 0.1667, 0.43], ["Ga", 0.0, 0.5, 0.3872], ["Ga", 0.1667, 0.8333, 0.3872], ["Ga", 0.0, 0.0, 0.3872], ["Ga", 0.1667, 0.3333, 0.3872], ["Ga", 0.3333, 0.6667, 0.3872], ["Ga", 0.3333, 0.1667, 0.3872], ["Ga", 0.5, 0.5, 0.3872], ["Ga", 0.6667, 0.8333, 0.3872], ["Ga", 0.5, 0.0, 0.3872], ["Ga", 0.6667, 0.3333, 0.3872], ["Ga", 0.8333, 0.6667, 0.3872], ["Ga", 0.8333, 0.1667, 0.3872], ["N", 0.1667, 0.6667, 0.3731], ["N", 0.3333, 1.0, 0.3731], ["N", 0.1667, 0.1667, 0.3731], ["N", 0.3333, 0.5, 0.3731], ["N", 0.5, 0.8333, 0.3731], ["N", 0.5, 0.3333, 0.3731], ["N", 0.6667, 0.6667, 0.3731], ["N", 0.8333, 1.0, 0.3731], ["N", 0.6667, 0.1667, 0.3731], ["N", 0.8333, 0.5, 0.3731], ["N", 0.0, 0.8333, 0.3731], ["N", 1.0, 0.3333, 0.3731], ["H", 0.3333, 1.0, 0.3508], ["H", 0.1667, 0.1667, 0.3508], ["H", 0.3333, 0.5, 0.3508], ["H", 0.5, 0.8333, 0.3508], ["H", 0.6667, 0.6667, 0.3508], ["H", 0.6667, 0.1667, 0.3508], ["H", 0.8333, 0.5, 0.3508], ["H", 0.0, 0.8333, 0.3508], ["H", 1.0, 0.3333, 0.3508], ["Ga", 0.9997, 0.5057, 0.0014], ["Ga", 0.1717, 0.8353, 0.0012], ["Ga", 0.0049, 0.0005, 0.9963], ["Ga", 0.1718, 0.336, 0.9992], ["Ga", 0.3329, 0.6638, 0.0023], ["Ga", 0.3355, 0.1683, 0.0], ["Ga", 0.503, 0.5026, 0.9992], ["Ga", 0.669, 0.834, 0.9998], ["Ga", 0.5025, 0.0023, 0.0028], ["Ga", 0.6673, 0.3372, 0.0014], ["Ga", 0.8402, 0.6734, 0.9991], ["Ga", 0.835, 0.1652, 0.0011], ["N", 0.1676, 0.6674, 0.015], ["N", 0.3359, 0.0029, 0.0149], ["N", 0.1661, 0.1668, 0.0134], ["N", 0.3358, 0.4994, 0.0149], ["N", 0.5017, 0.833, 0.0144], ["N", 0.5006, 0.3356, 0.0141], ["N", 0.6708, 0.6684, 0.0133], ["N", 0.8387, 0.0008, 0.0135], ["N", 0.6713, 0.1707, 0.0145], ["N", 0.8333, 0.504, 0.0147], ["N", 0.0055, 0.8383, 0.0137], ["N", 0.0018, 0.3359, 0.0131], ["Ga", 0.1667, 0.6669, 0.0575], ["Ga", 0.3332, 0.0007, 0.0573], ["Ga", 0.1658, 0.166, 0.0562], ["Ga", 0.3337, 0.4992, 0.0571], ["Ga", 0.5007, 0.833, 0.0572], ["Ga", 0.4996, 0.3337, 0.0568], ["Ga", 0.6673, 0.6666, 0.0563], ["Ga", 0.8349, 0.9999, 0.0564], ["Ga", 0.6679, 0.1677, 0.0573], ["Ga", 0.8333, 0.501, 0.0571], ["Ga", 0.0004, 0.8346, 0.0564], ["Ga", 0.0008, 0.3337, 0.0565], ["N", 0.0, 0.5, 0.0709], ["N", 0.1667, 0.8333, 0.0709], ["N", 0.0, 0.0, 0.0709], ["N", 0.1667, 0.3333, 0.0709], ["N", 0.3333, 0.6667, 0.0709], ["N", 0.3333, 0.1667, 0.0709], ["N", 0.5, 0.5, 0.0709], ["N", 0.6667, 0.8333, 0.0709], ["N", 0.5, 0.0, 0.0709], ["N", 0.6667, 0.3333, 0.0709], ["N", 0.8333, 0.6667, 0.0709], ["N", 0.8333, 0.1667, 0.0709], ["Ga", 0.0, 0.5, 0.1138], ["Ga", 0.1667, 0.8333, 0.1138], ["Ga", 0.0, 0.0, 0.1138], ["Ga", 0.1667, 0.3333, 0.1138], ["Ga", 0.3333, 0.6667, 0.1138], ["Ga", 0.3333, 0.1667, 0.1138], ["Ga", 0.5, 0.5, 0.1138], ["Ga", 0.6667, 0.8333, 0.1138], ["Ga", 0.5, 0.0, 0.1138], ["Ga", 0.6667, 0.3333, 0.1138], ["Ga", 0.8333, 0.6667, 0.1138], ["Ga", 0.8333, 0.1667, 0.1138], ["N", 0.1667, 0.6667, 0.1278], ["N", 0.3333, 1.0, 0.1278], ["N", 0.1667, 0.1667, 0.1278], ["N", 0.3333, 0.5, 0.1278], ["N", 0.5, 0.8333, 0.1278], ["N", 0.5, 0.3333, 0.1278], ["N", 0.6667, 0.6667, 0.1278], ["N", 0.8333, 1.0, 0.1278], ["N", 0.6667, 0.1667, 0.1278], ["N", 0.8333, 0.5, 0.1278], ["N", 0.0, 0.8333, 0.1278], ["N", 1.0, 0.3333, 0.1278], ["Ga", 0.1667, 0.6667, 0.1707], ["Ga", 0.3333, 1.0, 0.1707], ["Ga", 0.1667, 0.1667, 0.1707], ["Ga", 0.3333, 0.5, 0.1707], ["Ga", 0.5, 0.8333, 0.1707], ["Ga", 0.5, 0.3333, 0.1707], ["Ga", 0.6667, 0.6667, 0.1707], ["Ga", 0.8333, 1.0, 0.1707], ["Ga", 0.6667, 0.1667, 0.1707], ["Ga", 0.8333, 0.5, 0.1707], ["Ga", 0.0, 0.8333, 0.1707], ["Ga", 1.0, 0.3333, 0.1707], ["N", 0.0, 0.5, 0.1848], ["N", 0.1667, 0.8333, 0.1848], ["N", 0.0, 0.0, 0.1848], ["N", 0.1667, 0.3333, 0.1848], ["N", 0.3333, 0.6667, 0.1848], ["N", 0.3333, 0.1667, 0.1848], ["N", 0.5, 0.5, 0.1848], ["N", 0.6667, 0.8333, 0.1848], ["N", 0.5, 0.0, 0.1848], ["N", 0.6667, 0.3333, 0.1848], ["N", 0.8333, 0.6667, 0.1848], ["N", 0.8333, 0.1667, 0.1848], ["Ga", 0.0, 0.5, 0.2276], ["Ga", 0.1667, 0.8333, 0.2276], ["Ga", 0.0, 0.0, 0.2276], ["Ga", 0.1667, 0.3333, 0.2276], ["Ga", 0.3333, 0.6667, 0.2276], ["Ga", 0.3333, 0.1667, 0.2276], ["Ga", 0.5, 0.5, 0.2276], ["Ga", 0.6667, 0.8333, 0.2276], ["Ga", 0.5, 0.0, 0.2276], ["Ga", 0.6667, 0.3333, 0.2276], ["Ga", 0.8333, 0.6667, 0.2276], ["Ga", 0.8333, 0.1667, 0.2276], ["N", 0.1667, 0.6667, 0.2417], ["N", 0.3333, 1.0, 0.2417], ["N", 0.1667, 0.1667, 0.2417], ["N", 0.3333, 0.5, 0.2417], ["N", 0.5, 0.8333, 0.2417], ["N", 0.5, 0.3333, 0.2417], ["N", 0.6667, 0.6667, 0.2417], ["N", 0.8333, 1.0, 0.2417], ["N", 0.6667, 0.1667, 0.2417], ["N", 0.8333, 0.5, 0.2417], ["N", 0.0, 0.8333, 0.2417], ["N", 1.0, 0.3333, 0.2417], ["H", 0.3333, 1.0, 0.264], ["H", 0.1667, 0.1667, 0.264], ["H", 0.3333, 0.5, 0.264], ["H", 0.5, 0.8333, 0.264], ["H", 0.6667, 0.6667, 0.264], ["H", 0.6667, 0.1667, 0.264], ["H", 0.8333, 0.5, 0.264], ["H", 0.0, 0.8333, 0.264], ["H", 1.0, 0.3333, 0.264], ["O", 0.8973, 0.8092, 0.8274], ["O", 0.3304, 0.3646, 0.9046], ["O", 0.84, 0.4724, 0.7782], ["Zr", 0.6044, 0.9939, 0.7346], ["Er", 0.3802, 0.8358, 0.9361], ["Zr", 0.3559, 0.5231, 0.9348], ["O", 0.928, 0.369, 0.8608], ["O", 0.7744, 0.4341, 0.7108], ["Zr", 0.2143, 0.336, 0.8023], ["O", 0.0101, 0.4864, 0.6528], ["O", 0.7929, 0.5161, 0.8343], ["O", 0.2676, 0.1821, 0.8035], ["Zr", 0.0008, 0.8219, 0.6753], ["Zr", 0.9356, 0.44, 0.8209], ["N", 0.8229, 0.3407, 0.9145], ["O", 0.3263, 0.8863, 0.7872], ["O", 0.9729, 0.9803, 0.6556], ["Zr", 0.7287, 0.7555, 0.7387], ["O", 0.1138, 0.9507, 0.7763], ["O", 0.8341, 0.1632, 0.9583], ["O", 0.6554, 0.9996, 0.9111], ["O", 0.4424, 0.7045, 0.9055], ["O", 0.2053, 0.9749, 0.8445], ["N", 0.4532, 0.2804, 0.6971], ["Zr", 0.0716, 0.327, 0.8767], ["O", 0.0648, 0.1916, 0.7124], ["O", 0.8743, 0.6843, 0.9592], ["Er", 0.6905, 0.3181, 0.8725], ["Zr", 0.2237, 0.2312, 0.6809], ["Zr", 0.162, 0.4145, 0.733], ["O", 0.6409, 0.8184, 0.6563], ["O", 0.2647, 0.176, 0.7449], ["O", 0.4638, 0.2568, 0.859], ["Zr", 0.9986, 0.3555, 0.9395], ["N", 0.176, 0.3476, 0.9573], ["O", 0.9949, 0.1833, 0.9082], ["Zr", 0.1945, 0.1845, 0.9347], ["Zr", 0.7924, 0.9713, 0.6793], ["Zr", 0.472, 0.6476, 0.6882], ["N", 0.611, 0.8261, 0.7158], ["O", 0.67, 0.3429, 0.9603], ["O", 0.6885, 0.8557, 0.96], ["Zr", 0.8098, 0.5107, 0.9331], ["O", 0.7619, 0.1909, 0.7523], ["Er", 0.8064, 0.6863, 0.8715], ["N", 0.794, 0.2378, 0.8107], ["O", 0.8749, 0.9698, 0.7601], ["O", 0.4698, 0.9498, 0.8586], ["O", 0.979, 0.5024, 0.9605], ["O", 0.4197, 0.4686, 0.8193], ["N", 0.8256, 0.656, 0.6591], ["O", 0.1931, 0.8324, 0.9608], ["O", 0.6849, 0.3403, 0.6545], ["Zr", 0.386, 0.0762, 0.6876], ["O", 0.3188, 0.4461, 0.7637], ["O", 0.2166, 0.3238, 0.851], ["O", 0.2527, 0.8601, 0.9042], ["Zr", 0.1612, 0.6298, 0.6787], ["O", 0.4953, 0.5175, 0.9591], ["O", 0.581, 0.6285, 0.8595], ["O", 0.5103, 0.1249, 0.802], ["O", 0.5085, 0.518, 0.657], ["Zr", 0.3391, 0.0285, 0.8782], ["Zr", 0.6811, 0.2722, 0.7784], ["O", 0.6343, 0.9583, 0.7791], ["Zr", 0.2136, 0.6747, 0.7912], ["Zr", 0.5546, 0.6736, 0.8165], ["Zr", 0.6529, 0.1721, 0.9357], ["Zr", 0.6543, 0.4796, 0.6794], ["O", 0.6395, 0.8726, 0.8358], ["O", 0.9487, 0.6922, 0.905], ["O", 0.4431, 0.0303, 0.7305], ["O", 0.7771, 0.8539, 0.8953], ["Zr", 0.8618, 0.122, 0.7854], ["Zr", 0.341, 0.0879, 0.7746], ["O", 0.0511, 0.2747, 0.7683], ["O", 0.5254, 0.1509, 0.9029], ["O", 0.1701, 0.3207, 0.6524], ["O", 0.5179, 0.2979, 0.7648], ["Zr", 0.9414, 0.5571, 0.7344], ["O", 0.3359, 0.661, 0.6552], ["O", 0.1612, 0.8028, 0.655], ["O", 0.8886, 0.877, 0.7079], ["O", 0.7371, 0.0965, 0.702], ["O", 0.1179, 0.5652, 0.7563], ["O", 0.6784, 0.6742, 0.7839], ["O", 0.146, 0.4703, 0.9068], ["O", 0.1689, 0.0064, 0.7007], ["Zr", 0.5069, 0.944, 0.8147], ["O", 0.8408, 0.14, 0.6522], ["O", 0.4035, 0.7199, 0.8087], ["O", 0.1829, 0.0429, 0.9037], ["O", 0.2893, 0.1281, 0.6526], ["O", 0.3118, 0.4171, 0.7053], ["Zr", 0.4242, 0.4057, 0.864], ["O", 0.6839, 0.4858, 0.8958], ["Zr", 0.8269, 0.9809, 0.933], ["Zr", 0.4446, 0.3808, 0.7347], ["Zr", 0.8586, 0.6605, 0.7968], ["O", 0.0076, 0.1346, 0.817], ["O", 0.2977, 0.6314, 0.7103], ["Zr", 0.082, 0.9976, 0.8178], ["O", 0.0473, 0.6681, 0.8088], ["O", 0.3244, 0.169, 0.9601], ["O", 0.0568, 0.7077, 0.7055], ["O", 0.0232, 0.4449, 0.7077], ["O", 0.3238, 0.6539, 0.9617], ["O", 0.5131, 0.016, 0.9627], ["O", 0.8899, 0.7008, 0.7523], ["Er", 0.8378, 0.3058, 0.6794], ["Zr", 0.0598, 0.031, 0.7364], ["N", 0.012, 0.9963, 0.9528], ["Zr", 0.596, 0.8483, 0.8808], ["Zr", 0.0791, 0.8551, 0.9303], ["O", 0.4807, 0.0235, 0.658], ["O", 0.1361, 0.4778, 0.8142], ["N", 0.6012, 0.5736, 0.7162]]}, "structure_after_r2scan": {"lattice_angstrom": [[9.567, 5.524, 0.0], [-9.567, 5.524, 0.0], [0.0, 0.0, 45.638]], "sites_fractional": [["Ga", 0.9973, 0.4953, 0.6128], ["Ga", 0.168, 0.8288, 0.6141], ["Ga", 0.996, 0.9974, 0.6146], ["Ga", 0.1638, 0.3302, 0.613], ["Ga", 0.3334, 0.6642, 0.6143], ["Ga", 0.3265, 0.1597, 0.6135], ["Ga", 0.4967, 0.4991, 0.6158], ["Ga", 0.6605, 0.8269, 0.6149], ["Ga", 0.4971, 0.0008, 0.6179], ["Ga", 0.6664, 0.3297, 0.6144], ["Ga", 0.8288, 0.6606, 0.6174], ["Ga", 0.8326, 0.1599, 0.6127], ["N", 0.1663, 0.6624, 0.6002], ["N", 0.3322, 0.9958, 0.6005], ["N", 0.1612, 0.1616, 0.5996], ["N", 0.3328, 0.4982, 0.6004], ["N", 0.4978, 0.8348, 0.6017], ["N", 0.4969, 0.3306, 0.602], ["N", 0.6644, 0.6631, 0.6012], ["N", 0.8281, 0.991, 0.6], ["N", 0.6643, 0.1623, 0.6011], ["N", 0.8314, 0.4982, 0.6004], ["N", 0.9987, 0.8293, 0.6021], ["N", 0.9972, 0.3289, 0.5995], ["Ga", 0.167, 0.6664, 0.5577], ["Ga", 0.3338, 0.9992, 0.558], ["Ga", 0.1657, 0.1657, 0.5575], ["Ga", 0.3339, 0.5001, 0.5578], ["Ga", 0.5, 0.8345, 0.5586], ["Ga", 0.4998, 0.3336, 0.5585], ["Ga", 0.6669, 0.6664, 0.5584], ["Ga", 0.8327, 0.9983, 0.5576], ["Ga", 0.6656, 0.1656, 0.5583], ["Ga", 0.833, 0.5005, 0.558], ["Ga", 0.9995, 0.8325, 0.5587], ["Ga", 0.9998, 0.3328, 0.5573], ["N", 0.0, 0.5, 0.5439], ["N", 0.1667, 0.8333, 0.5439], ["N", 0.0, 0.0, 0.5439], ["N", 0.1667, 0.3333, 0.5439], ["N", 0.3333, 0.6667, 0.5439], ["N", 0.3333, 0.1667, 0.5439], ["N", 0.5, 0.5, 0.5439], ["N", 0.6667, 0.8333, 0.5439], ["N", 0.5, 0.0, 0.5439], ["N", 0.6667, 0.3333, 0.5439], ["N", 0.8333, 0.6667, 0.5439], ["N", 0.8333, 0.1667, 0.5439], ["Ga", 0.0, 0.5, 0.501], ["Ga", 0.1667, 0.8333, 0.501], ["Ga", 0.0, 0.0, 0.501], ["Ga", 0.1667, 0.3333, 0.501], ["Ga", 0.3333, 0.6667, 0.501], ["Ga", 0.3333, 0.1667, 0.501], ["Ga", 0.5, 0.5, 0.501], ["Ga", 0.6667, 0.8333, 0.501], ["Ga", 0.5, 0.0, 0.501], ["Ga", 0.6667, 0.3333, 0.501], ["Ga", 0.8333, 0.6667, 0.501], ["Ga", 0.8333, 0.1667, 0.501], ["N", 0.1667, 0.6667, 0.4869], ["N", 0.3333, 1.0, 0.4869], ["N", 0.1667, 0.1667, 0.4869], ["N", 0.3333, 0.5, 0.4869], ["N", 0.5, 0.8333, 0.4869], ["N", 0.5, 0.3333, 0.4869], ["N", 0.6667, 0.6667, 0.4869], ["N", 0.8333, 1.0, 0.4869], ["N", 0.6667, 0.1667, 0.4869], ["N", 0.8333, 0.5, 0.4869], ["N", 0.0, 0.8333, 0.4869], ["N", 1.0, 0.3333, 0.4869], ["Ga", 0.1667, 0.6667, 0.4441], ["Ga", 0.3333, 1.0, 0.4441], ["Ga", 0.1667, 0.1667, 0.4441], ["Ga", 0.3333, 0.5, 0.4441], ["Ga", 0.5, 0.8333, 0.4441], ["Ga", 0.5, 0.3333, 0.4441], ["Ga", 0.6667, 0.6667, 0.4441], ["Ga", 0.8333, 1.0, 0.4441], ["Ga", 0.6667, 0.1667, 0.4441], ["Ga", 0.8333, 0.5, 0.4441], ["Ga", 0.0, 0.8333, 0.4441], ["Ga", 1.0, 0.3333, 0.4441], ["N", 0.0, 0.5, 0.43], ["N", 0.1667, 0.8333, 0.43], ["N", 0.0, 0.0, 0.43], ["N", 0.1667, 0.3333, 0.43], ["N", 0.3333, 0.6667, 0.43], ["N", 0.3333, 0.1667, 0.43], ["N", 0.5, 0.5, 0.43], ["N", 0.6667, 0.8333, 0.43], ["N", 0.5, 0.0, 0.43], ["N", 0.6667, 0.3333, 0.43], ["N", 0.8333, 0.6667, 0.43], ["N", 0.8333, 0.1667, 0.43], ["Ga", 0.0, 0.5, 0.3872], ["Ga", 0.1667, 0.8333, 0.3872], ["Ga", 0.0, 0.0, 0.3872], ["Ga", 0.1667, 0.3333, 0.3872], ["Ga", 0.3333, 0.6667, 0.3872], ["Ga", 0.3333, 0.1667, 0.3872], ["Ga", 0.5, 0.5, 0.3872], ["Ga", 0.6667, 0.8333, 0.3872], ["Ga", 0.5, 0.0, 0.3872], ["Ga", 0.6667, 0.3333, 0.3872], ["Ga", 0.8333, 0.6667, 0.3872], ["Ga", 0.8333, 0.1667, 0.3872], ["N", 0.1667, 0.6667, 0.3731], ["N", 0.3333, 1.0, 0.3731], ["N", 0.1667, 0.1667, 0.3731], ["N", 0.3333, 0.5, 0.3731], ["N", 0.5, 0.8333, 0.3731], ["N", 0.5, 0.3333, 0.3731], ["N", 0.6667, 0.6667, 0.3731], ["N", 0.8333, 1.0, 0.3731], ["N", 0.6667, 0.1667, 0.3731], ["N", 0.8333, 0.5, 0.3731], ["N", 0.0, 0.8333, 0.3731], ["N", 1.0, 0.3333, 0.3731], ["H", 0.3333, 1.0, 0.3508], ["H", 0.1667, 0.1667, 0.3508], ["H", 0.3333, 0.5, 0.3508], ["H", 0.5, 0.8333, 0.3508], ["H", 0.6667, 0.6667, 0.3508], ["H", 0.6667, 0.1667, 0.3508], ["H", 0.8333, 0.5, 0.3508], ["H", 0.0, 0.8333, 0.3508], ["H", 1.0, 0.3333, 0.3508], ["Ga", 0.9998, 0.5065, 0.0014], ["Ga", 0.1719, 0.8364, 0.001], ["Ga", 0.0052, 0.0016, 0.9961], ["Ga", 0.1722, 0.3378, 0.9989], ["Ga", 0.3333, 0.6658, 0.0021], ["Ga", 0.3356, 0.1698, 0.9999], ["Ga", 0.5032, 0.5046, 0.9992], ["Ga", 0.6698, 0.8358, 0.9995], ["Ga", 0.5029, 0.004, 0.0024], ["Ga", 0.6677, 0.339, 0.0011], ["Ga", 0.8405, 0.6743, 0.9993], ["Ga", 0.8355, 0.1668, 0.0008], ["N", 0.1678, 0.6687, 0.015], ["N", 0.3363, 0.0042, 0.0148], ["N", 0.1665, 0.1682, 0.0133], ["N", 0.3363, 0.5014, 0.0148], ["N", 0.5025, 0.835, 0.0142], ["N", 0.501, 0.3372, 0.014], ["N", 0.6714, 0.6702, 0.0133], ["N", 0.8393, 0.0025, 0.0133], ["N", 0.6716, 0.1722, 0.0143], ["N", 0.8337, 0.505, 0.0147], ["N", 0.0061, 0.8396, 0.0137], ["N", 0.0021, 0.3371, 0.0132], ["Ga", 0.1667, 0.667, 0.0574], ["Ga", 0.3333, 0.0008, 0.0572], ["Ga", 0.1657, 0.1662, 0.056], ["Ga", 0.3336, 0.4993, 0.057], ["Ga", 0.5008, 0.8333, 0.057], ["Ga", 0.4996, 0.3339, 0.0567], ["Ga", 0.6673, 0.6668, 0.0563], ["Ga", 0.8351, 0.0001, 0.0563], ["Ga", 0.6678, 0.1679, 0.0572], ["Ga", 0.8332, 0.5011, 0.0571], ["Ga", 0.0006, 0.8348, 0.0564], ["Ga", 0.0009, 0.3338, 0.0565], ["N", 0.0, 0.5, 0.0709], ["N", 0.1667, 0.8333, 0.0709], ["N", 0.0, 0.0, 0.0709], ["N", 0.1667, 0.3333, 0.0709], ["N", 0.3333, 0.6667, 0.0709], ["N", 0.3333, 0.1667, 0.0709], ["N", 0.5, 0.5, 0.0709], ["N", 0.6667, 0.8333, 0.0709], ["N", 0.5, 0.0, 0.0709], ["N", 0.6667, 0.3333, 0.0709], ["N", 0.8333, 0.6667, 0.0709], ["N", 0.8333, 0.1667, 0.0709], ["Ga", 0.0, 0.5, 0.1138], ["Ga", 0.1667, 0.8333, 0.1138], ["Ga", 0.0, 0.0, 0.1138], ["Ga", 0.1667, 0.3333, 0.1138], ["Ga", 0.3333, 0.6667, 0.1138], ["Ga", 0.3333, 0.1667, 0.1138], ["Ga", 0.5, 0.5, 0.1138], ["Ga", 0.6667, 0.8333, 0.1138], ["Ga", 0.5, 0.0, 0.1138], ["Ga", 0.6667, 0.3333, 0.1138], ["Ga", 0.8333, 0.6667, 0.1138], ["Ga", 0.8333, 0.1667, 0.1138], ["N", 0.1667, 0.6667, 0.1278], ["N", 0.3333, 1.0, 0.1278], ["N", 0.1667, 0.1667, 0.1278], ["N", 0.3333, 0.5, 0.1278], ["N", 0.5, 0.8333, 0.1278], ["N", 0.5, 0.3333, 0.1278], ["N", 0.6667, 0.6667, 0.1278], ["N", 0.8333, 1.0, 0.1278], ["N", 0.6667, 0.1667, 0.1278], ["N", 0.8333, 0.5, 0.1278], ["N", 0.0, 0.8333, 0.1278], ["N", 1.0, 0.3333, 0.1278], ["Ga", 0.1667, 0.6667, 0.1707], ["Ga", 0.3333, 1.0, 0.1707], ["Ga", 0.1667, 0.1667, 0.1707], ["Ga", 0.3333, 0.5, 0.1707], ["Ga", 0.5, 0.8333, 0.1707], ["Ga", 0.5, 0.3333, 0.1707], ["Ga", 0.6667, 0.6667, 0.1707], ["Ga", 0.8333, 1.0, 0.1707], ["Ga", 0.6667, 0.1667, 0.1707], ["Ga", 0.8333, 0.5, 0.1707], ["Ga", 0.0, 0.8333, 0.1707], ["Ga", 1.0, 0.3333, 0.1707], ["N", 0.0, 0.5, 0.1848], ["N", 0.1667, 0.8333, 0.1848], ["N", 0.0, 0.0, 0.1848], ["N", 0.1667, 0.3333, 0.1848], ["N", 0.3333, 0.6667, 0.1848], ["N", 0.3333, 0.1667, 0.1848], ["N", 0.5, 0.5, 0.1848], ["N", 0.6667, 0.8333, 0.1848], ["N", 0.5, 0.0, 0.1848], ["N", 0.6667, 0.3333, 0.1848], ["N", 0.8333, 0.6667, 0.1848], ["N", 0.8333, 0.1667, 0.1848], ["Ga", 0.0, 0.5, 0.2276], ["Ga", 0.1667, 0.8333, 0.2276], ["Ga", 0.0, 0.0, 0.2276], ["Ga", 0.1667, 0.3333, 0.2276], ["Ga", 0.3333, 0.6667, 0.2276], ["Ga", 0.3333, 0.1667, 0.2276], ["Ga", 0.5, 0.5, 0.2276], ["Ga", 0.6667, 0.8333, 0.2276], ["Ga", 0.5, 0.0, 0.2276], ["Ga", 0.6667, 0.3333, 0.2276], ["Ga", 0.8333, 0.6667, 0.2276], ["Ga", 0.8333, 0.1667, 0.2276], ["N", 0.1667, 0.6667, 0.2417], ["N", 0.3333, 1.0, 0.2417], ["N", 0.1667, 0.1667, 0.2417], ["N", 0.3333, 0.5, 0.2417], ["N", 0.5, 0.8333, 0.2417], ["N", 0.5, 0.3333, 0.2417], ["N", 0.6667, 0.6667, 0.2417], ["N", 0.8333, 1.0, 0.2417], ["N", 0.6667, 0.1667, 0.2417], ["N", 0.8333, 0.5, 0.2417], ["N", 0.0, 0.8333, 0.2417], ["N", 1.0, 0.3333, 0.2417], ["H", 0.3333, 1.0, 0.264], ["H", 0.1667, 0.1667, 0.264], ["H", 0.3333, 0.5, 0.264], ["H", 0.5, 0.8333, 0.264], ["H", 0.6667, 0.6667, 0.264], ["H", 0.6667, 0.1667, 0.264], ["H", 0.8333, 0.5, 0.264], ["H", 0.0, 0.8333, 0.264], ["H", 1.0, 0.3333, 0.264], ["O", 0.8968, 0.8093, 0.8286], ["O", 0.3336, 0.37, 0.9049], ["O", 0.8353, 0.4712, 0.7788], ["Zr", 0.6044, 0.9929, 0.7347], ["Er", 0.379, 0.8383, 0.9362], ["Zr", 0.3572, 0.5277, 0.9348], ["O", 0.9222, 0.3688, 0.861], ["O", 0.7714, 0.4312, 0.7109], ["Zr", 0.2106, 0.3349, 0.8028], ["O", 0.0054, 0.4825, 0.6531], ["O", 0.7919, 0.519, 0.8353], ["O", 0.2655, 0.1827, 0.8041], ["Zr", 0.9983, 0.8199, 0.6756], ["Zr", 0.9328, 0.4415, 0.8211], ["N", 0.8234, 0.3435, 0.9144], ["O", 0.3226, 0.8853, 0.7873], ["O", 0.9705, 0.9787, 0.6556], ["Zr", 0.7264, 0.7528, 0.7392], ["O", 0.1087, 0.9501, 0.7774], ["O", 0.8354, 0.1659, 0.9583], ["O", 0.6583, 0.0037, 0.9109], ["O", 0.4424, 0.7104, 0.9063], ["O", 0.209, 0.9769, 0.8444], ["N", 0.4487, 0.2777, 0.6972], ["Zr", 0.0674, 0.3267, 0.8762], ["O", 0.0614, 0.1879, 0.7123], ["O", 0.8739, 0.6849, 0.9595], ["Er", 0.6922, 0.3245, 0.8729], ["Zr", 0.2228, 0.2287, 0.6813], ["Zr", 0.1574, 0.41, 0.7332], ["O", 0.6419, 0.8205, 0.6563], ["O", 0.2609, 0.1734, 0.7454], ["O", 0.4661, 0.2603, 0.8594], ["Zr", 0.9992, 0.3582, 0.939], ["N", 0.1762, 0.3507, 0.9571], ["O", 0.9938, 0.1846, 0.9081], ["Zr", 0.1969, 0.1888, 0.9346], ["Zr", 0.792, 0.972, 0.6796], ["Zr", 0.4691, 0.6461, 0.6884], ["N", 0.6103, 0.8245, 0.7157], ["O", 0.6707, 0.346, 0.9602], ["O", 0.6911, 0.8584, 0.9598], ["Zr", 0.8117, 0.5144, 0.933], ["O", 0.7619, 0.1909, 0.7527], ["Er", 0.8039, 0.6884, 0.8717], ["N", 0.7913, 0.2365, 0.811], ["O", 0.8693, 0.9679, 0.7598], ["O", 0.4691, 0.9509, 0.8591], ["O", 0.9808, 0.504, 0.9606], ["O", 0.4164, 0.4697, 0.8196], ["N", 0.8241, 0.6537, 0.6592], ["O", 0.195, 0.8353, 0.9607], ["O", 0.6836, 0.3378, 0.6548], ["Zr", 0.3837, 0.0726, 0.6875], ["O", 0.3148, 0.4442, 0.7639], ["O", 0.2142, 0.3223, 0.8516], ["O", 0.2546, 0.8648, 0.9046], ["Zr", 0.1571, 0.6265, 0.6788], ["O", 0.4952, 0.5212, 0.9593], ["O", 0.5798, 0.6295, 0.8599], ["O", 0.5071, 0.1243, 0.8025], ["O", 0.5073, 0.517, 0.657], ["Zr", 0.342, 0.0333, 0.8782], ["Zr", 0.6783, 0.2699, 0.7787], ["O", 0.6302, 0.9588, 0.7794], ["Zr", 0.2125, 0.6736, 0.7911], ["Zr", 0.553, 0.6749, 0.8168], ["Zr", 0.6546, 0.1752, 0.9355], ["Zr", 0.6515, 0.477, 0.6796], ["O", 0.6377, 0.8742, 0.8358], ["O", 0.9482, 0.6983, 0.9049], ["O", 0.4426, 0.0265, 0.7296], ["O", 0.7766, 0.8553, 0.8949], ["Zr", 0.8588, 0.1206, 0.7859], ["Zr", 0.3372, 0.087, 0.7756], ["O", 0.0486, 0.2701, 0.7684], ["O", 0.5298, 0.1558, 0.9025], ["O", 0.1717, 0.3191, 0.6524], ["O", 0.5144, 0.294, 0.7647], ["Zr", 0.9375, 0.5532, 0.7348], ["O", 0.3323, 0.6588, 0.6551], ["O", 0.1595, 0.8014, 0.6553], ["O", 0.8866, 0.8735, 0.7082], ["O", 0.7381, 0.0977, 0.7023], ["O", 0.1132, 0.5604, 0.7565], ["O", 0.6772, 0.6747, 0.7843], ["O", 0.1444, 0.4708, 0.9063], ["O", 0.167, 0.0053, 0.701], ["Zr", 0.5034, 0.9436, 0.815], ["O", 0.839, 0.1417, 0.6525], ["O", 0.4006, 0.7194, 0.8094], ["O", 0.185, 0.0475, 0.9035], ["O", 0.2856, 0.1239, 0.6526], ["O", 0.3089, 0.4146, 0.7058], ["Zr", 0.4231, 0.4074, 0.8639], ["O", 0.687, 0.4898, 0.8959], ["Zr", 0.8277, 0.9825, 0.9324], ["Zr", 0.4413, 0.3788, 0.7352], ["Zr", 0.8583, 0.6622, 0.7974], ["O", 0.0053, 0.1348, 0.8176], ["O", 0.2944, 0.6294, 0.7101], ["Zr", 0.0807, 0.9984, 0.8189], ["O", 0.0457, 0.6667, 0.8087], ["O", 0.3251, 0.172, 0.9601], ["O", 0.0511, 0.7027, 0.7056], ["O", 0.019, 0.441, 0.7078], ["O", 0.3248, 0.6587, 0.9617], ["O", 0.5132, 0.0163, 0.9622], ["O", 0.8872, 0.698, 0.7527], ["Er", 0.8352, 0.3044, 0.6798], ["Zr", 0.0565, 0.0297, 0.7369], ["N", 0.0139, 0.9998, 0.9526], ["Zr", 0.5947, 0.8515, 0.8807], ["Zr", 0.082, 0.8594, 0.93], ["O", 0.4808, 0.0225, 0.6578], ["O", 0.1321, 0.4762, 0.8146], ["N", 0.5973, 0.5709, 0.7163]]}, "definitions": "The barrier for holes is the channel's valence edge less the insulator's, and that for electrons is the insulator's conduction edge less the channel's. By our own rule, the glass's valence edge passes over one filled level for every 20 anions, which in oxides usually puts it 0.2 to 0.7 eV under the highest, and with nitrogen can put it further. Its conduction edge passes over up to as many empty levels that are spread over fewer than ten atoms.", "run_times": ["r²SCAN and HSE06 on the channel's crystal in our DFT code (4 atoms): 11 s on 16 vCPUs (Intel Xeon).", "melt, quench and vibrations of the glass with PET-MAD, 6 runs (100 atoms): 1,784 to 2,529 s each on 4 vCPUs (AMD EPYC).", "r²SCAN relaxation of the glass in our DFT code, 6 runs (100 atoms): 247 to 504 s each on 16 vCPUs (AMD EPYC, Intel Xeon).", "levels of the glass in our DFT code, once with HSE06 and twice with dielectric-dependent PBE0, 6 runs (100 atoms): 262 to 524 s each on 16 vCPUs (AMD EPYC, Intel Xeon).", "melt and quench of the insulator on the channel with PET-MAD, 10 runs (285 atoms): 792 to 3,002 s each on 16 vCPUs (AMD EPYC, Intel Xeon).", "r²SCAN relaxation of the stack in our DFT code, 10 runs (375 atoms): 328 to 836 s each on 16 vCPUs (AMD EPYC, Intel Xeon)."]}